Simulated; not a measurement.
{"formula": "C5H5BrCuIN2", "space_group": "P2_1/c", "property": "refractive index and optical absorption", "method": {"name": "r²SCAN+rVV10 by independent particles, moved to HSE06's gap, without excitons, local fields, phonons or spin–orbit coupling", "program": "dft", "known_error": "In our tests on 54 crystals with direct gaps over 1.2 eV, it missed the refractive index measured below the gap by 3% on average, while Abbe numbers were about a quarter too high, and absorption near the edge was often only half the measured."}, "notes": ["Local fields would lower the index and the absorption most for light polarised perpendicular to its chains. If p, d or f levels of I form a band edge, spin–orbit coupling mixes them, which can brighten a weak or forbidden transition, though not one that parity forbids, and can shrink the spread between polarisations.", "The onsets share the error of HSE06's gap. In our tests on 80 compounds of Cu or Ag, HSE06 missed the measured gap by 0.35 eV on average, and was usually too narrow.", "The remaining notes are on the crystal's structure and ground state.", "r²SCAN binds monovalent Cu in halides too weakly against divalent Cu and the metal, by 0.3 to 0.5 eV for each Cu atom in our tests against measurement. So it makes the real CuCl, CuBr and CuI unstable, and halides with less Cu too stable.", "r²SCAN+rVV10 puts Cu's and Ag's filled d levels too high, so such a compound's gap is typically 0.6 to 1.1 eV too narrow, and can close."], "caution": "Some of these results are doubtful; see the notes after them.", "values": {"refractive_index_at_long_wavelengths": 1.98, "electronic_permittivity": 3.92, "refractive_index_at_589_nm": 2.06, "refractive_index_at_589_nm_by_polarisation": {"along b": 1.97, "at 11° from a": 2.03, "at 18° from c": 2.16}, "birefringence_at_long_wavelengths": 0.168, "birefringence_at_589_nm": 0.195, "abbe_number": 16, "onset_of_direct_absorption_at_1_per_μm_eV": 3.27, "onset_above_band_gap_eV": 0.4, "onset_of_direct_absorption_at_10_per_μm_eV": 4.08, "direct_absorption_at_589_nm_per_μm": 0, "efficiency_of_an_ideal_solar_cell_0.5_μm_thick_by_direct_absorption_percent": 3.5}, "structure": {"cell": {"a": 8.704, "b": 4.104, "c": 21.569, "beta": 97.64}, "sites": [["Cu", "4e", 0.0395, 0.1789, 0.207], ["C", "4e", 0.1698, 0.5404, 0.5968], ["C", "4e", 0.2799, 0.6291, 0.5597], ["C", "4e", 0.3502, 0.2519, 0.1632], ["C", "4e", 0.434, 0.54, 0.577], ["C", "4e", 0.4687, 0.1545, 0.1289], ["N", "4e", 0.2037, 0.1405, 0.149], ["N", "4e", 0.3829, 0.0485, 0.7138], ["H", "4e", 0.05, 0.6145, 0.5853], ["H", "4e", 0.2908, 0.5539, 0.2305], ["H", "4e", 0.4136, 0.7366, 0.3567], ["H", "4e", 0.4772, 0.5976, 0.2153], ["H", "4e", 0.4754, 0.1188, 0.9495], ["I", "4e", 0.1486, 0.1673, 0.3252], ["Br", "4e", 0.2194, 0.6471, 0.9834]], "relaxed_in": "r²SCAN+rVV10", "starting_structure": "a measured one from the Crystallography Open Database"}, "ground_state": {"method": "r²SCAN+rVV10", "program": "dft", "energy_above_hull_meV_per_atom": 239, "magnetic_order": "none"}, "notes_on_the_results": {"notes": ["Every transition is moved up by 1.02 eV, which makes the least direct gap 2.87 eV, as in HSE06. That is also its band gap, to within 0.02 eV.", "The transition across r²SCAN+rVV10's least direct gap, at Γ, is weak: its Kane energy 2|p|²/m is 0.05 eV, as a mean over polarisations. That is summed over the 2 transitions within about 0.03 eV of the lowest. The first transition at that point whose mean Kane energy is 1 eV or more lies 2.05 eV higher.", "Direct absorption that is under 1 per μm, but can still matter in a thick piece, begins at the least direct gap of 2.87 eV.", "Some polarisation reaches 1 per μm at 2.90 eV, and at 3.35 eV all of them do, a spread of 0.46 eV. The first polarisation lies along a and the last along b, 90° apart. In between, the strongest absorption falls back to 0.80 per μm, at 3.16 eV.", "Up to 10 eV, the mean ε₂, smoothed by 0.1 eV, has peaks of 3.5 at 4.6 eV, 4.0 at 6.0 eV and 4.5 at 8.0 eV.", "Sunlight (AM1.5G) offers 2.7 mA/cm² above the band gap of 2.86 eV, of which a film 500 nm thick on a mirror, with no reflection at its front, absorbs 1.5. With only the radiative loss of a perfect absorber with that gap, a film's efficiency would be 3.5%.", "Spin–orbit coupling, which is left out, narrows the least direct gap by 0.08 eV, and may move the onsets by as much."]}, "run_times": {"this_property": ["HSE06 single point with band energies (60 atoms, 18 k-points, bands at 6 k-points): 47 s on 32 vCPUs (AMD EPYC).", "r²SCAN+rVV10 single point with independent-particle optics (60 atoms, 24 k-points, 12-point k-mesh for the optics, 324 bands, k·p interpolation between the k-points): 61 s on 16 vCPUs (AMD EPYC).", "r²SCAN+rVV10 single point with independent-particle optics (60 atoms, 24 k-points, 1 k-point for the optics, 83 empty bands): 36 s on 16 vCPUs (AMD EPYC).", "Together these used 51 vCPU-minutes."]}}